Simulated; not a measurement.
{"formula": "ZnGa2GeN4", "space_group": "I-42m", "property": "band gap under pressure", "method": {"name": "r²SCAN, from cells of slightly less and more volume with the shape and atoms relaxed, at 0 K", "program": "dft", "known_error": "In our tests of r²SCAN on nine mostly stiff crystals without moments, the gap's dE/d ln V was on average 1.0 eV from the measured one and its dE/dP 7 meV per GPa, though a soft crystal's error per GPa can be many times that."}, "notes": ["The remaining notes are on the crystal's structure and ground state.", "The gap in r²SCAN is typically 20 to 30% too narrow, by our tests."], "structure": {"cell": {"a": 4.524, "c": 8.867}, "sites": [["Zn", "2a", 0, 0, 0], ["Ga", "4d", 0, 0.5, 0.25], ["Ge", "2b", 0, 0, 0.5], ["N", "8i", 0.234, 0.234, 0.3748]], "relaxed_in": "r²SCAN", "starting_structure": "a calculated one from the Alexandria database"}, "values": {"gap_slope_with_pressure_meV_per_GPa": 33.0, "gap_slope_with_log_volume_eV": -6.35, "least_direct_gap_slope_with_log_volume_eV": -6.35, "hydrostatic_bulk_modulus_GPa": 193}, "ground_state": {"method": "r²SCAN", "program": "dft", "energy_above_hull_meV_per_atom": 6, "band_gap_eV": 2.09, "magnetic_order": "none"}, "notes_on_the_results": {"notes": ["With 2% less and more volume (steps of 0.02 in ln V), and the shape and atoms relaxed, the pressure changes by +4.02 and −3.69 GPa, which is a bulk modulus of 193 GPa. Each 1% of volume changes a by 0.34% and c by 0.32%.", "The r²SCAN gap changes by +127 meV when squeezed and by −127 meV when stretched, so dE/d ln V is −6.35 eV and dE/dP is 33.0 meV per GPa.", "The gap stays direct, so the least direct gap has nearly the same slope."]}, "run_times": {"this_property": ["r²SCAN relaxation in a fixed cell, 5 runs (8 atoms, 432 k-points): from 20 s (1 step) to 54 s (3 steps) on 4 vCPUs, summing to 2.8 min.", "r²SCAN single point with band energies, 3 runs (8 atoms, 5×5×5 k-mesh, bands at 39 k-points): 4 to 13 s each on 4 vCPUs, summing to 26 s.", "Together these used 13 vCPU-minutes."]}}